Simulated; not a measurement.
{"formula": "InVO4", "space_group": "Cmcm", "property": "the elastic constants, and the bulk, shear and Young's moduli", "method": {"name": "small strains, starting from the crystal as relaxed in r²SCAN+rVV10", "program": "our DFT code", "run_in": "r²SCAN+rVV10", "as_run": ["Our DFT code strained the relaxed crystal, in r²SCAN+rVV10."], "by_quantity": ["bulk modulus: r²SCAN+rVV10, Hill's mean"], "in_general": "The cell is strained slightly along each independent direction, its atoms are relaxed, and the elastic constants are read from the stresses, in the ground state's own method and magnetic order. The moduli are Hill's means for a dense polycrystal at 0 K. They say how a perfect crystal gives at first, and nothing of when it yields or breaks. Our DFT code, VASP or ABINIT gives the forces and stresses, and our own scripts fit the constants to them. Outside our DFT code they also relax the atoms, and they correct VASP's stress for its cutoff."}, "notes": ["Our DFT code strained the relaxed crystal, in r²SCAN+rVV10."], "structure": {"cell": {"a": 5.743, "b": 8.435, "c": 6.609}, "sites": [["In", "4a", 0, 0, 0], ["V", "4c", 0, 0.3625, 0.25], ["O", "8f", 0, 0.2505, 0.0436], ["O", "8g", 0.2432, 0.9785, 0.25]], "relaxed_in": "r²SCAN+rVV10", "starting_structure": "a measured one from the Crystallography Open Database"}, "values": {"bulk_modulus_in_GPa": 88, "shear_modulus_in_GPa": 45, "Young's_modulus_in_GPa": 116}, "notes_on_the_results": {"notes": ["Elastic constants in GPa (atoms relaxed under strains of about 1%, x along a and y in the plane of a and b): C₁₁ = 220, C₁₂ = 69.5, C₁₃ = 80.5, C₂₂ = 100, C₂₃ = 43.2, C₃₃ = 155, C₄₄ = 49.1, C₅₅ = 54.6, C₆₆ = 36.1.", "A polycrystal, by Hill's mean: bulk modulus 88.1 GPa, shear modulus 45.3 GPa, Young's modulus 116 GPa, Poisson's ratio 0.28."]}, "run_times": {"this_calculation": ["Our DFT code, r²SCAN+rVV10 relaxation in a fixed cell for the elastic constants, 7 runs (12 atoms, 128 k-points): from 7 s (1 step) to 46 s (6 steps) on 16 vCPUs, summing to 3.2 min."]}}